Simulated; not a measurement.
{"formula": "Ba2CoSi2O7", "space_group": "C2/c", "property": "Bader charges", "method": {"name": "r²SCAN+U (U = 2.3 eV on Co), with Bader's analysis of the density", "program": "our DFT code", "known_error": "In our tests on over 100 crystals, our DFT code's and VASP's mean charges of an element differed by 0.01 e in the median, and by about 0.3 e at most, in perchlorates, where our DFT code's match a calculation with all the electrons."}, "notes": ["Sites are numbered by element in the order of the structure's list, and are given only where an element's atoms differ by 0.05 e or more.", "A Bader charge is not an oxidation state: in a salt it's usually smaller, and in an alloy it also counts how the atoms share the space.", "Our own script averages the atoms' charges, and gives any maximum of the density on a bond between two like atoms of a non-metal or metalloid to those atoms.", "The remaining notes are on the crystal's structure and ground state.", "In our tests on oxides, the gap in r²SCAN with a U missed measured ones by 0.5 eV on average, and was about as often too wide as too narrow.", "r²SCAN+U can choose the wrong magnetic order, or give one to a crystal that really has none."], "structure": {"cell": {"a": 8.47, "b": 10.741, "c": 8.484, "beta": 111.43}, "sites": [["Ba", "8f", 0.2264, 0.0419, 0.4736], ["Co", "4e", 0, 0.7423, 0.25], ["Si", "8f", 0.1135, 0.2823, 0.1378], ["O", "4e", 0, 0.3332, 0.25], ["O", "8f", 0.0272, 0.353, 0.9566], ["O", "8f", 0.1098, 0.1329, 0.1321], ["O", "8f", 0.2001, 0.1563, 0.7636]], "relaxed_in": "r²SCAN+U (U = 2.3 eV on Co)", "starting_structure": "a measured one from the Crystallography Open Database"}, "values": {"mean_charges_e": {"Ba": 1.65, "Co": 1.37, "Si": 3.3, "O": -1.61}, "charges_of_unlike_sites_e": {"O1": -1.7, "O2": -1.58, "O3": -1.63, "O4": -1.58}, "mean_basin_volumes_Å3": {"Ba": 24.8, "Co": 11.3, "Si": 2.9, "O": 16.2}}, "ground_state": {"method": "r²SCAN+U", "program": "our DFT code", "energy_above_hull_meV_per_atom": 0, "magnetic_order": "antiferromagnetic"}, "run_times": {"this_property": ["Our DFT code, r²SCAN+U single point with Bader charges (24 atoms, 120 k-points, spin-polarised): 58 s on 16 vCPUs (AMD EPYC)."]}}